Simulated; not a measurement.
{"formula": "Rb2Tl3NpO6", "space_group": "C2/m", "property": "band gap", "method": {"name": "HSE06, without phonons or spin–orbit coupling, but for the values that name the coupling", "program": "dft", "known_error": "In our three tests on gaps that end in an empty f level, HSE06 without spin–orbit coupling lay 0 to 1.1 eV above the measured optical gap."}, "notes": ["The change that spin–orbit coupling makes to the gap is from HSE06 made self-consistent with it.", "Coordinates of k are in the reciprocal axes of the conventional cell."], "structure": {"cell": {"a": 6.763, "b": 12.078, "c": 6.382, "beta": 108.83}, "sites": [["Rb", "4g", 0, 0.172, 0], ["Tl", "2c", 0, 0, 0.5], ["Tl", "4h", 0, 0.3515, 0.5], ["Np", "2b", 0, 0.5, 0], ["O", "4i", 0.3284, 0, 0.2379], ["O", "8j", 0.185, 0.3858, 0.1765]], "relaxed_in": "r²SCAN", "starting_structure": "a calculated one from the Alexandria database"}, "values": {"band_gap_eV": 2.25, "gap_type": "indirect, but nearly direct", "valence_top_at": "Γ", "conduction_bottom_at": "zone-boundary point k = (0, 1, 0)", "least_direct_gap_eV": 2.27, "least_direct_gap_at": "Γ", "band_gap_with_spin_orbit_eV": 2.04, "gap_type_with_spin_orbit": "direct, or nearly so", "least_direct_gap_with_spin_orbit_eV": 2.04}, "ground_state": {"method": "r²SCAN", "program": "dft", "energy_above_hull_meV_per_atom": 67, "band_gap_eV": 0.94, "band_gap_with_spin_orbit_eV": 0.82, "magnetic_order": "none"}, "notes_on_the_results": {"notes": ["The coupling changes the ground state's gap by at most a third, and on average narrows its direct gaps by under a third of the least one, so the bands are taken not to be inverted by it."]}, "run_times": {"this_property": ["HSE06 single point with band energies, 3 runs (12 atoms): from 63 s (30 k-points, bands at 4 k-points) to 3.5 min (40 k-points, bands at 2 k-points) on 16 vCPUs, summing to 6.3 min.", "HSE06+SOC single point with band energies (12 atoms, 40 k-points, bands at 1 k-point): 12 min on 16 vCPUs (AMD EPYC).", "Together these used 5.0 vCPU-hours."]}}